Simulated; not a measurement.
{"formula": "Y4Si3S12", "space_group": "P2_1/c", "property": "electric field gradients and quadrupole couplings", "method": {"name": "r²SCAN", "program": "dft", "known_error": "In our tests on 74 crystals, 83 quadrupole couplings of various elements lay typically 10% from the measured ones, and within 25% four times in five, though small ones can be far off."}, "notes": ["The gradients are for atoms at rest. Vzz is the tensor's principal value of largest size. A coupling is the size of eQVzz/h, for the isotope's tabulated quadrupole moment Q (Stone, IAEA, INDC(NDS)-0833, 2021). A site's number counts its element's sites in the structure's order.", "The remaining notes are on the crystal's structure and ground state.", "The gap in r²SCAN is typically 20 to 30% too narrow, by our tests."], "caution": "Some of these results are doubtful; see the notes after them.", "values": {"sites": {"Y1": {"Vzz_1e21_V_per_m2": 5.36, "asymmetry": 0.74}, "Y2": {"Vzz_1e21_V_per_m2": 5.27, "asymmetry": 0.98}, "Y3": {"Vzz_1e21_V_per_m2": 4.03, "asymmetry": 0.7}, "Y4": {"Vzz_1e21_V_per_m2": 7.4, "asymmetry": 0.23}, "Si1": {"Vzz_1e21_V_per_m2": 1.29, "asymmetry": 0.43}, "Si2": {"Vzz_1e21_V_per_m2": 1.9, "asymmetry": 0.87}, "Si3": {"Vzz_1e21_V_per_m2": -1.68, "asymmetry": 0.66}, "S1": {"Vzz_1e21_V_per_m2": 8.83, "asymmetry": 0.04, "Vzz_axis": "towards a neighbouring Si", "isotope": "33S", "quadrupole_coupling_size_MHz": 14.8, "highest_NQR_line_MHz": 7.41}, "S2": {"Vzz_1e21_V_per_m2": 6.95, "asymmetry": 0.28, "Vzz_axis": "towards a neighbouring Si", "isotope": "33S", "quadrupole_coupling_size_MHz": 11.7, "highest_NQR_line_MHz": 5.91}, "S3": {"Vzz_1e21_V_per_m2": 8.71, "asymmetry": 0.38, "Vzz_axis": "towards a neighbouring Si", "isotope": "33S", "quadrupole_coupling_size_MHz": 14.6, "highest_NQR_line_MHz": 7.48}, "S4": {"Vzz_1e21_V_per_m2": 8.51, "asymmetry": 0.17, "Vzz_axis": "towards a neighbouring Si", "isotope": "33S", "quadrupole_coupling_size_MHz": 14.3, "highest_NQR_line_MHz": 7.18}, "S5": {"Vzz_1e21_V_per_m2": 7.61, "asymmetry": 0.46, "Vzz_axis": "towards a neighbouring Si", "isotope": "33S", "quadrupole_coupling_size_MHz": 12.8, "highest_NQR_line_MHz": 6.61}, "S6": {"Vzz_1e21_V_per_m2": 9.99, "asymmetry": 0.62, "Vzz_axis": "towards a neighbouring Si", "isotope": "33S", "quadrupole_coupling_size_MHz": 16.8, "highest_NQR_line_MHz": 8.9}, "S7": {"Vzz_1e21_V_per_m2": 8.84, "asymmetry": 0.2, "Vzz_axis": "towards a neighbouring Si", "isotope": "33S", "quadrupole_coupling_size_MHz": 14.8, "highest_NQR_line_MHz": 7.47}, "S8": {"Vzz_1e21_V_per_m2": 5.76, "asymmetry": 0.67, "Vzz_axis": "towards a neighbouring Si", "isotope": "33S", "quadrupole_coupling_size_MHz": 9.67, "highest_NQR_line_MHz": 5.18}, "S9": {"Vzz_1e21_V_per_m2": 6.96, "asymmetry": 0.66, "Vzz_axis": "at 13° to its shortest bond (to Si)", "isotope": "33S", "quadrupole_coupling_size_MHz": 11.7, "highest_NQR_line_MHz": 6.24}, "S10": {"Vzz_1e21_V_per_m2": 7.61, "asymmetry": 0.28, "Vzz_axis": "towards a neighbouring Si", "isotope": "33S", "quadrupole_coupling_size_MHz": 12.8, "highest_NQR_line_MHz": 6.47}, "S11": {"Vzz_1e21_V_per_m2": 7.64, "asymmetry": 0.43, "Vzz_axis": "towards a neighbouring Si", "isotope": "33S", "quadrupole_coupling_size_MHz": 12.8, "highest_NQR_line_MHz": 6.61}, "S12": {"Vzz_1e21_V_per_m2": 9.65, "asymmetry": 0.83, "Vzz_axis": "towards a neighbouring Si", "isotope": "33S", "quadrupole_coupling_size_MHz": 16.2, "highest_NQR_line_MHz": 8.98}}}, "structure": {"cell": {"a": 9.898, "b": 11.045, "c": 17.18, "beta": 110.77}, "sites": [["Y", "4e", 0.0163, 0.0179, 0.1253], ["Y", "4e", 0.1055, 0.6256, 0.1338], ["Y", "4e", 0.3153, 0.6502, 0.9411], ["Y", "4e", 0.4694, 0.2384, 0.2897], ["Si", "4e", 0.0248, 0.2154, 0.7331], ["Si", "4e", 0.2577, 0.6191, 0.5599], ["Si", "4e", 0.3992, 0.0509, 0.6187], ["S", "4e", 0.0654, 0.5432, 0.8139], ["S", "4e", 0.0976, 0.7418, 0.487], ["S", "4e", 0.1051, 0.2115, 0.8637], ["S", "4e", 0.1573, 0.6647, 0.3134], ["S", "4e", 0.1833, 0.0554, 0.0264], ["S", "4e", 0.188, 0.22, 0.1918], ["S", "4e", 0.1931, 0.0238, 0.5262], ["S", "4e", 0.2653, 0.6525, 0.6838], ["S", "4e", 0.382, 0.5239, 0.2295], ["S", "4e", 0.4463, 0.0641, 0.4062], ["S", "4e", 0.4587, 0.6571, 0.5527], ["S", "4e", 0.4784, 0.2276, 0.628]], "relaxed_in": "r²SCAN", "starting_structure": "a guess, made by putting other elements into another crystal's structure, and relaxing or resizing it with learned potentials"}, "ground_state": {"method": "r²SCAN", "program": "dft", "energy_above_hull_meV_per_atom": 0, "magnetic_order": "none"}, "notes_on_the_results": {"notes": ["By Löwdin's projections, S12's p orbital along the axis of Vzz holds 1.36 electrons, and the two across it 1.67 each on average; S6's p orbital along the axis of Vzz holds 1.37 electrons, and the two across it 1.68 each on average; S7's p orbital along the axis of Vzz holds 1.40 electrons, and the two across it 1.67 each on average. These counts move charge from anions to cations, so they compare only between sites with like neighbours, and to about 0.03 electron. In our tests such counts followed large changes of a gradient, but not always those of about 10%.", "Where the asymmetry is near 1, Vzz's sign and axis say little.", "The remaining notes are on the crystal's structure and ground state.", "Learned potentials relaxed some other structures of this formula and put them higher, and DFT didn't calculate them, so one may still be lower."]}, "run_times": {"this_property": ["r²SCAN single point with electric field gradients (76 atoms, 24 k-points): 72 s on 16 vCPUs (Intel Xeon).", "r²SCAN single point (76 atoms, 24 k-points): 52 s on 16 vCPUs (AMD EPYC).", "Together these used 33 vCPU-minutes."]}}